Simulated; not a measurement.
{"film": "amorphous In–Ga–Zn oxide (In:Ga:Zn = 4:1:1)", "defect": "an oxygen vacancy", "method": "Plane-wave PAW DFT in VASP 6.6.1, with the potentials In_d, Ga_d_GW, Zn, O and H, at 450 eV, in a periodic amorphous cell of about 72 metal atoms, made self-consistent at the one k-point (¼, ¼, ¼). Each run begins with a rough one in PBEsol, which in a charged cell gives a BRMIX warning, as it starts from neutral atoms. Every run is a single point at a structure that r²SCAN relaxed in our DFT code, in a cell that a learned potential had quenched. A defect's structure is a minimum from a search about one site. It needn't be the lowest there, nor its charge the stable one. The cell has one defect for about 100 O, and a uniform background cancels any charge. Its O are matched to the perfect film's by the least movement, which also names any vacant site, and a distance from the defect is from the nearest of that site and its H. r²SCAN and LAK are meta-GGAs, and HSE06 is a screened hybrid. A quadrupole coupling, as NMR sees it, is C_Q = eQV_zz/h, where V_zz is the largest principal value in size of the electric field gradient at the nucleus, with the atoms at rest and no spin. η is that tensor's asymmetry, from 0 to 1, and near 1 the sign of C_Q means little. Q is 2.85783 for ²H, −25.58 for ¹⁷O, 772 for ¹¹⁵In, 107 for ⁷¹Ga and 122 for ⁶⁷Zn, in mb (Pyykkö, Mol. Phys. 116, 1328, 2018), the last good to 8%. The cores are frozen, so their polarisation is left out. The atoms described are any H, any hydroxyl's O, the nearest metal to any H on metal and, where electrons are trapped, the nearby metal or pair of metals whose spheres gain most s electrons in r²SCAN. Beside an H, those must also match the metals that hold the electrons in our DFT code. If that leaves no O or no metal, the most changed one is added, which is that within 4 Å whose 1s level the defect moves most, up or down. In, Ga and Zn count as bonded to O within 2.65, 2.35 and 2.5 Å, and to H within 2.45, 2.2 and 2.25, and H to O within 1.3.", "film's_making": "The film is modelled by 7 cubic, periodic and stoichiometric cells of 174 atoms, with no surface and no hydrogen of their own. A learned potential cooled each from a melt, at 10 K/ps from 1,900 to 700 K, at no pressure. 1 more of this film's cells was dropped for beginning to crystallise. r²SCAN relaxed the cells to zero pressure, though a cube keeps a shear stress of about 1 GPa, and aged them: it put a vacancy (neutral, and +2) or a proton at each O, or a hydride beside each metal atom, relaxed, undid that and relaxed again, and kept any form that was over 0.04 eV lower with no O–O or metal–metal bond. A wider search can still find lower ones. A sputtered or ALD film isn't made so, and its structure may differ.", "known_errors": "Against PySCF's r²SCAN with all electrons in 11 small molecules, the gradients at In, Ga and Zn were on average 10 to 12% too small with the usual potentials, and 2 to 4% with semicore ones, which free the next s and p shells. With either they were about 4% too small at O, and 3% too large at H. In four cells of amorphous InGaZnO₄, semicore potentials raised In's by 10%, Ga's by 9% and Zn's by 4%. No value here is corrected for that. In five defects' cells with the usual potentials, a cutoff of 600 eV or four k-points moved an element's in r²SCAN by under 1% on average. No larger cell was tried, and no second code has repeated a film.", "lab_check": "Against seven measured couplings of Zn, Ga and O in crystalline oxides and hydroxides, r²SCAN's median miss was 20%, which misses our bar of 15%, LAK's 20% and HSE06's 18%. r²SCAN's were 20 to 26% too small at three Ga, 43% at the one Zn, and up to 17% too large at three O. With semicore potentials, which we tried afterwards, its median miss was 18%. We found none at In or H, or in a film.", "series": "Quadrupole couplings: oxygen vacancies in amorphous In–Ga–Zn oxide (In:Ga:Zn = 4:1:1)", "cell": {"name": "cell 5, site 103", "atoms_with_no_defect": "In48 Ga12 Zn12 O102", "side_Å": 13.17, "film's_density_g/cm³": 6.37}, "charge": "0", "metals_about_the_vacant_site_in_the_perfect_film": "In4", "atoms_within_4_Å_of_the_defect_or_described_below,_by_their_numbers_in_this_cell,_xyz_in_Å": "the vacant site: 0.00 0.00 0.00; In 47: 0.60 1.50 -0.77; In 29: 1.53 -0.23 1.45; In 22: -1.60 -1.15 0.91; O 111: 1.98 -0.83 -1.57; O 140: 0.09 -1.70 2.10; O 100: -0.88 -2.58 -0.46; In 1: 0.29 -1.86 -2.13; O 102: -1.98 0.55 2.24; O 120: -0.77 3.00 0.13; O 92: 2.67 1.42 0.69; O 93: -1.01 1.82 -2.31; O 165: -3.15 0.01 -0.10; O 158: -1.18 -0.70 -2.98; O 106: 1.01 1.51 2.90; In 5: -2.69 0.58 -2.10; O 160: 2.56 -2.14 1.05; In 45: -2.53 2.20 1.01; O 87: 1.74 2.05 -2.48; In 0: 0.79 -3.51 0.90; Zn 71: 2.79 0.32 -2.84", "about_this_form": ["In r²SCAN this form's highest filled level lies 0.3 to 0.7 eV under the conduction edge. ", "The perfect film here is a lower form of the cell, to which the search for this defect led.", "The film doesn't go back once this defect is undone, so its changes include a lasting rearrangement."], "nuclei": [{"nucleus": "¹⁷O of atom 92", "is": "the most changed O within 4 Å", "neighbours_(and_how_many_O_each_metal_has)": "Zn at 1.93 Å (4 O), In at 2.11 Å (6 O), In at 2.15 Å (5 O), In at 2.53 Å (4 O)", "from_the_defect_Å": 3.1, "in_the_perfect_film": "Zn at 1.96 Å (4 O), In at 2.12 Å (5 O), In at 2.20 Å (6 O), In at 2.24 Å (5 O)", "moved_from_there_Å": 0.27, "in_the_perfect_film_in_r²SCAN": {"C_Q_MHz": -3.16, "η": 0.7}, "C_Q_MHz": {"r²SCAN": 3.08, "LAK": 2.88, "HSE06": 3.18}, "η": {"r²SCAN": 0.58, "LAK": 0.68, "HSE06": 0.62}}, {"nucleus": "¹¹⁵In of atom 47", "is": "a metal with a share of the trapped electrons", "neighbours": "O at 2.13, 2.23, 2.25 and 2.53 Å; nearest metal In at 2.96 Å", "from_the_defect_Å": 1.79, "in_the_perfect_film": "O at 2.06, 2.12, 2.14, 2.20 and 2.24 Å; nearest metal Zn at 3.17 Å", "moved_from_there_Å": 0.38, "s_electrons_gained_in_r²SCAN": 0.15, "in_the_perfect_film_in_r²SCAN": {"C_Q_MHz": -224, "η": 0.79}, "C_Q_MHz": {"r²SCAN": 274, "LAK": 274, "HSE06": 290}, "η": {"r²SCAN": 0.91, "LAK": 0.97, "HSE06": 0.93}}, {"nucleus": "¹¹⁵In of atom 29", "is": "a metal with a share of the trapped electrons", "neighbours": "O at 2.15, 2.16, 2.21, 2.21 and 2.32 Å; nearest metal In at 2.96 Å", "from_the_defect_Å": 2.12, "in_the_perfect_film": "O at 2.16, 2.18, 2.19, 2.20, 2.20 and 2.29 Å; nearest metal Ga at 3.06 Å", "moved_from_there_Å": 0.16, "s_electrons_gained_in_r²SCAN": 0.05, "in_the_perfect_film_in_r²SCAN": {"C_Q_MHz": 164, "η": 0.54}, "C_Q_MHz": {"r²SCAN": -204, "LAK": -198, "HSE06": -216}, "η": {"r²SCAN": 0.25, "LAK": 0.34, "HSE06": 0.27}}], "other_atoms_within_4_Å": {"columns": "the atom (and its neighbours), its distance from the defect in Å, C_Q in MHz in the perfect film in r²SCAN, the same here in r²SCAN, LAK and HSE06, and η here in r²SCAN", "rows": ["In 22 (5 O, was 6 O) 2.17 -94 -144 -141 -153 0.93", "O 111 (In2Zn) 2.66 3.55 -2.70 -2.55 -2.86 0.76", "O 140 (In4) 2.70 -2.14 -1.99 -1.83 -2.03 0.85", "O 100 (In3Zn) 2.77 -1.55 -1.86 -1.64 -1.94 0.43", "In 1 (5 O) 2.84 -186 -204 -202 -216 0.89", "O 102 (In4) 3.04 -2.29 1.93 1.79 2.03 0.70", "O 120 (In3Zn) 3.10 -3.45 -2.68 -2.68 -2.81 0.20", "O 93 (In4) 3.11 2.15 -1.20 -1.16 -1.32 0.78", "O 165 (In3Ga) 3.15 3.92 -4.11 -4.01 -4.14 0.83", "O 158 (In4, was In3) 3.28 2.69 -2.19 -2.01 -2.32 0.81", "O 106 (In3Zn) 3.42 1.33 1.83 1.72 1.95 0.41", "In 5 (5 O) 3.46 288 312 306 328 0.55", "O 160 (In3Ga, was In2Ga) 3.50 3.02 1.04 1.03 -1.04 0.86", "In 45 (6 O) 3.50 220 233 232 245 0.91", "O 87 (In3Zn) 3.66 -4.15 -3.62 -3.35 -3.83 0.78", "In 0 (6 O, was 5 O) 3.70 317 127 124 133 0.46", "Zn 71 (4 O) 4.00 21.4 -21.8 -22.1 -22.8 0.89"]}, "run_times": ["r²SCAN ground state, with core levels and field gradients, in VASP, 2 runs (173 to 174 atoms): 530 to 896 s each on 16 vCPUs (AMD EPYC).", "LAK ground state, with core levels and field gradients, in VASP (173 atoms): 782 s on 16 vCPUs (AMD EPYC).", "HSE06 ground state, with core levels and field gradients, in VASP (173 atoms): 3,964 s on 16 vCPUs (AMD EPYC)."]}